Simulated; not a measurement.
{"formula": "Ta2V3W6", "space_group": "C2/m", "property": "Bader charges", "method": {"name": "r²SCAN, with Bader's analysis of the density", "program": "our DFT code", "known_error": "In our tests on over 100 crystals, our DFT code's and VASP's mean charges of an element differed by 0.01 e in the median, and by about 0.3 e at most, in perchlorates, where our DFT code's match a calculation with all the electrons."}, "notes": ["Sites are numbered by element in the order of the structure's list, and are given only where an element's atoms differ by 0.05 e or more.", "A Bader charge is not an oxidation state: in a salt it's usually smaller, and in an alloy it also counts how the atoms share the space.", "Our own script averages the atoms' charges, and gives any maximum of the density on a bond between two like atoms of a non-metal or metalloid to those atoms.", "Electrons between the atoms, as in an electride, count as an atom's unless the density has a maximum there.", "The values leave out spin–orbit coupling.", "The remaining notes are on the crystal's structure and ground state.", "r²SCAN can give a metal moments that are too large, or that the real one lacks, and can choose the wrong order."], "caution": "The crystal's structure or ground state is in some doubt; see the notes after the results.", "structure": {"cell": {"a": 28.269, "b": 4.42, "c": 2.746, "beta": 93.67}, "sites": [["Ta", "4i", 0.4536, 0, 0.6372], ["V", "2a", 0, 0, 0], ["V", "4i", 0.1836, 0, 0.4549], ["W", "4i", 0.0941, 0, 0.7325], ["W", "4i", 0.272, 0, 0.1846], ["W", "4i", 0.3606, 0, 0.9115]], "relaxed_in": "r²SCAN", "starting_structure": "a calculated one from the Alexandria database"}, "values": {"mean_charges_e": {"Ta": 0.21, "V": 0.71, "W": -0.43}, "charges_of_unlike_sites_e": {"V1": 0.55, "V2": 0.79, "W1": -0.54, "W2": -0.4, "W3": -0.34}, "mean_basin_volumes_Å3": {"Ta": 16.2, "V": 11.0, "W": 17.6}}, "ground_state": {"method": "r²SCAN", "program": "our DFT code", "energy_above_hull_meV_per_atom": 69, "magnetic_order": "ferromagnetic", "kind_of_order_is_decided_in_this_method": false}, "notes_on_the_results": {"notes": ["The remaining notes are on the crystal's structure and ground state.", "The magnetic order is undecided, since the lowest states are too close to rank with confidence."]}, "run_times": {"this_property": ["Our DFT code, r²SCAN single point with Bader charges (11 atoms, 540 k-points, spin-polarised): 82 s on 16 vCPUs (AMD EPYC)."]}}